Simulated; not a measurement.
{"formula": "NbIr", "space_group": "P4/mmm", "property": "relaxed structure and ground state", "method": {"name": "LAK", "program": "VASP 6.6.1", "in_general": "The crystal is relaxed with density functional theory in VASP, a plane-wave PAW code, using LAK, a meta-GGA functional, with spin. DFT starts from a learned potential's guess (PET-MAD or PET-OMat) where that lies near the starting structure, and from the starting structure too where the guess goes far. A few collinear magnetic orders are tried wherever a moment survives, and the relaxation keeps the starting symmetry unless such an order lowers it. All this is at 0 K, for perfectly ordered crystals, without zero-point energy, spin–orbit coupling, a Hubbard U or long-range dispersion forces. VASP gives the energies, forces and stresses, and our own optimiser moves the atoms and the cell, with the stress corrected for the finite cutoff."}, "structure": {"cell": {"a": 2.899, "c": 3.885}, "sites": [["Nb", "1a", 0, 0, 0], ["Ir", "1d", 0.5, 0.5, 0.5]], "relaxed_in": "LAK", "starting_structure": "a measured one from the Crystallography Open Database", "before_relaxation": {"space_group": "P4/mmm", "cell": {"a": 2.848, "c": 3.863}, "sites": [["Nb", "1a", 0, 0, 0], ["Ir", "1d", 0.5, 0.5, 0.5]]}}, "values": {"volume_Å3_per_atom": 16.33, "density_g_per_cm3": 14.5, "formation_energy_eV_per_atom": -0.633, "band_gap_eV": 0.0, "magnetic_order": "none"}, "measured": ["Measured at an unlisted temperature: a = 2.848 Å and c = 3.863 Å (Giessen and Grant, Acta Crystallographica, 1964; COD 2310164). The relaxed volume is 4.2% larger."], "notes_on_the_results": {"notes": ["Relaxed NbIr: space group P4/mmm, 2 atoms in the primitive cell, 16.33 Å³ per atom, 14.50 g/cm³", "Neighbours: Nb has 8 Ir at 2.82 Å and 4 Nb at 2.90 Å [cuboctahedron]. Ir has 8 Nb at 2.82 Å and 4 Ir at 2.90 Å [cuboctahedron].", "Formation energy: −0.633 eV per atom, from bcc Nb (space group Im-3m) and fcc Ir (space group Fm-3m).", "Magnetism: no moments. No lower state came from starting with parallel or opposed spins. The first, coarse run had moments, which died in the relaxation.", "Band gap (LAK): none, so it is a metal. The density of states at the Fermi level, averaged over about 0.1 eV, is 0.77 per eV per atom."]}, "run_times": {"this_calculation": ["VASP, LAK single point, 10 runs (light settings): from 34 s (2 atoms, 1,176 k-points) to 3.2 min (4 atoms, 600 k-points, spin-polarised) on 4 vCPUs, summing to 14 min.", "The learned potential PET-OMat, finite-difference Hessian to precondition DFT's relaxation, 3 runs (2 atoms): 9 to 12 s each on 4 vCPUs (Intel Xeon), summing to 31 s.", "VASP, LAK relaxation, 3 runs (2 atoms): from 2.4 min to 3.1 min (both of those: 1,372 k-points, spin-polarised, 3 steps) on 16 vCPUs, summing to 8.6 min.", "VASP, LAK single point with band energies (2 atoms, 1,280 k-points, bands at 298 k-points): 2.9 min on 4 vCPUs (AMD EPYC).", "Together these used 3.4 vCPU-hours."]}}